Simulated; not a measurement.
{"formula": "C12H9ClN2O4", "space_group": "P-1", "property": "relaxed structure and formation energy", "method": {"name": "r²SCAN+rVV10", "program": "dft", "known_error": "On molecular and organic crystals with hydrogen in our tests, none with a Hubbard U, it put 14 formation energies 0.1 eV per atom below their measured enthalpies, and made volumes 5% too small, on average. Its competing phases and elements may have used any of our builds. Put on one zero, their energies agreed within 0.13 meV per atom in nine of ten, but about one magnetic run in fifty ended in another state."}, "notes": ["DFT took every step of the relaxation. No distortion of lower symmetry was looked for, except any that an order of spins or orbitals brings, so the crystal may be unstable against one.", "The hull is built from a list of measured and predicted phases of these elements, in the same method. Most of those were relaxed by a learned potential and then loosely by DFT, which in a few left the potential's cell as it was.", "The formation energy leaves out zero-point energy, which matters with so much hydrogen, and in our tests those of compounds rich in N–H bonds lay 0.06 to 0.19 eV per atom below their measured enthalpies.", "The cohesive energy is relative to free atoms, and not to free molecules.", "An organic compound can lie far above the hull and still keep, since its bonds change only over high barriers.", "The groups are judged by their atoms' distances, and leave out bonds to metals.", "A label such as C1 counts that element's sites, in the structure's order.", "The formation energy is relative to graphite, H₂ molecules, O₂ molecules, N₂ molecules and Cl₂ molecules.", "Our list of phases has no other structure of this formula, so none was compared."], "caution": "Some of these results are doubtful; see the notes after them.", "values": {"formation_energy_eV_per_atom": -0.039, "energy_above_hull_meV_per_atom": 531, "cohesive_energy_eV_per_atom": 4.89, "band_gap_eV": 1.45, "gap_is_direct": false, "least_direct_gap_eV": 1.51, "density_g_per_cm3": 1.68, "volume_Å3_per_atom": 9.91, "magnetic_order": "none", "covalent_groups_of_non_metals_per_formula_unit": {"C12H9N2": 1, "ClO4": 1}, "dimensions_of_bonding": 0, "is_polar": false, "nearest_neighbours_Å": {"H–N": 1.03, "C–H": 1.08, "C–N": 1.33, "O–Cl": 1.44}, "neighbours": {"C1, C3, C6 and C9": "1 N at 1.33 to 1.35 Å and 2 C at 1.40 to 1.44 Å", "C2, C4, C5, C7, C8, C10, C11 and C12": "1 H at 1.08 Å and 2 C at 1.37 to 1.42 Å (C–C–C 118 to 121°)", "H1, H3, H4, H5, H6, H7, H8 and H9": "1 C at 1.08 Å", "H2": "1 N at 1.03 Å, facing 1 O at 2.05 Å (N–H···O 138°)", "O1, O2, O3 and O4": "1 Cl at 1.44 to 1.47 Å", "N1": "1 H at 1.03 Å and 2 C at 1.34 and 1.35 Å (C–N–C 123°)", "N2": "2 C at 1.33 and 1.34 Å (119° apart)", "Cl": "4 O (2 at 1.44, 1 at 1.45 and 1 at 1.47 Å)"}, "lowest_mixture_of_other_formulas": [{"formula": "C", "share_of_atoms": 0.375}, {"formula": "NH4HCO3", "space_group": "Pccn", "share_of_atoms": 0.357, "formation_energy_eV_per_atom": -0.965, "structure_is_from": "the Materials Project"}, {"formula": "NH4Cl", "space_group": "P-43m", "share_of_atoms": 0.214, "formation_energy_eV_per_atom": -0.706, "structure_is_from": "the Materials Project"}, {"formula": "CO2", "space_group": "Pa-3", "share_of_atoms": 0.054, "formation_energy_eV_per_atom": -1.384, "structure_is_from": "the Materials Project"}], "energy_above_that_mixture_meV_per_atom": 531}, "structure": {"cell": {"a": 6.814, "b": 7.717, "c": 11.088, "alpha": 81.92, "beta": 78.97, "gamma": 77.07}, "sites": [["C", "2i", 0.0015, 0.144, 0.2708], ["C", "2i", 0.0589, 0.2167, 0.4676], ["C", "2i", 0.0702, 0.7606, 0.6219], ["C", "2i", 0.1948, 0.0303, 0.2546], ["C", "2i", 0.2456, 0.1044, 0.4508], ["C", "2i", 0.3117, 0.7271, 0.7986], ["C", "2i", 0.3136, 0.0109, 0.3443], ["C", "2i", 0.3102, 0.5035, 0.2389], ["C", "2i", 0.374, 0.6339, 0.6894], ["C", "2i", 0.3726, 0.4076, 0.1332], ["C", "2i", 0.4412, 0.7065, 0.8862], ["C", "2i", 0.4324, 0.4831, 0.3263], ["H", "2i", 0.0062, 0.2894, 0.5483], ["H", "2i", 0.0747, 0.8984, 0.8906], ["H", "2i", 0.1621, 0.5926, 0.2502], ["H", "2i", 0.2477, 0.961, 0.1723], ["H", "2i", 0.2703, 0.4256, 0.0666], ["H", "2i", 0.3423, 0.088, 0.5203], ["H", "2i", 0.3939, 0.7803, 0.9665], ["H", "2i", 0.3866, 0.5516, 0.4093], ["H", "2i", 0.4628, 0.9229, 0.3319], ["O", "2i", -0.0006, 0.165, 0.9229], ["O", "2i", 0.1291, 0.4305, 0.8798], ["O", "2i", 0.2, 0.2258, 0.729], ["O", "2i", 0.3539, 0.1504, 0.9091], ["N", "2i", 0.1248, 0.8328, 0.8126], ["N", "2i", 0.2544, 0.6532, 0.6045], ["Cl", "2i", 0.1731, 0.2442, 0.8599]], "relaxed_in": "r²SCAN+rVV10", "before_relaxation": {"source": "a measured one from the Crystallography Open Database", "space_group": "P-1", "cell": {"a": 7.203, "b": 7.849, "c": 11.156, "alpha": 81.46, "beta": 80.54, "gamma": 74}, "sites": [["C", "2i", 0.0021, 0.1527, 0.2698], ["C", "2i", 0.0586, 0.2155, 0.4667], ["C", "2i", 0.0686, 0.7577, 0.6231], ["C", "2i", 0.1921, 0.0399, 0.2544], ["C", "2i", 0.2392, 0.1061, 0.4503], ["C", "2i", 0.3059, 0.7209, 0.7985], ["C", "2i", 0.3067, 0.0172, 0.3434], ["C", "2i", 0.3197, 0.4952, 0.2419], ["C", "2i", 0.3674, 0.6333, 0.6895], ["C", "2i", 0.3822, 0.4043, 0.1363], ["C", "2i", 0.4341, 0.7022, 0.8845], ["C", "2i", 0.4396, 0.4771, 0.3269], ["H", "2i", 0.0171, 0.2737, 0.5369], ["H", "2i", 0.079, 0.875, 0.88], ["H", "2i", 0.194, 0.5687, 0.2531], ["H", "2i", 0.238, 0.9819, 0.1843], ["H", "2i", 0.2961, 0.4177, 0.0799], ["H", "2i", 0.3208, 0.0885, 0.51], ["H", "2i", 0.3944, 0.7615, 0.9542], ["H", "2i", 0.3956, 0.5369, 0.3962], ["H", "2i", 0.4319, 0.9422, 0.3343], ["O", "2i", 0.0663, 0.1385, 0.9348], ["O", "2i", 0.1111, 0.4197, 0.8764], ["O", "2i", 0.1966, 0.2064, 0.7373], ["O", "2i", 0.3789, 0.1814, 0.893], ["N", "2i", 0.1217, 0.8228, 0.8129], ["N", "2i", 0.2501, 0.6529, 0.605], ["Cl", "2i", 0.1886, 0.2376, 0.8603]]}}, "measured": ["Measured at 297 K: a = 7.203 Å, b = 7.849 Å, c = 11.156 Å, α = 81.46°, β = 80.54° and γ = 74.00° (Acta Crystallographica E, 2007; COD 2213621). The relaxed volume is 6.7% smaller. In the measured cell, the relaxed fractional coordinates put the farthest atom 0.50 Å from its measured place. One Cl atom's 4 nearest O in the measured crystal lie at a mean of 1.42 Å, and in the relaxed one the same atoms lie at a mean of 1.45 Å. Either the calculation or the measurement may be at fault, since published coordinates are often much less sure than the cell."], "notes_on_the_results": {"notes": ["The crystal's relaxation moved far from the starting structure.", "Its volume ends 7% smaller than in the measured structure from which it began. The calculation leaves out thermal and zero-point expansion.", "The strongest bonds, judged by their lengths, form separate C₁₂H₉N₂ and ClO₄ groups, and the shortest contact between those is H–O at 2.05 Å. Between atoms other than H it is C–O at 2.80 Å.", "Started from a learned potential's guess instead, DFT ends with 12 of the 56 atoms over 0.15 Å from the places that are given, by up to 0.89 Å for O, in a cell that is strained by up to 12%. That is 43 meV lower for all 56 atoms together, though on another k-mesh.", "No moments survive from a start with parallel spins.", "The band gap is indirect, from the zone-boundary point k = (0, 0.5, 0) to the zone-boundary point k = (0, 0, 0.5). The least direct gap lies at the zone-boundary point k = (0, 0.5, 0). Here k is in the reciprocal axes of the conventional cell.", "In our tests on crystals of molecules, so narrow a gap in r²SCAN+rVV10 was typically 25 to 40% narrower than HSE06's, which may itself be too narrow."]}, "run_times": {"relaxation_and_ground_state": ["The learned potential PET-MAD, first guess at the structure, which DFT may not use (56 atoms): 44 s on 4 vCPUs (AMD EPYC).", "r²SCAN+rVV10 single point, 2 runs (56 atoms, 18 k-points, spin-polarised): 10 to 12 s each on 16 vCPUs (AMD EPYC).", "r²SCAN+rVV10 relaxation, 7 runs (56 atoms): from 9 s (18 k-points, 2 steps) to 40 s (18 k-points, 13 steps) on 16 vCPUs (AMD EPYC), summing to 2.6 min.", "r²SCAN+rVV10 single point with band energies, 3 runs (56 atoms, 18 k-points): from 12 s (bands at 30 k-points) to 37 s (bands at 104 k-points) on 16 vCPUs (AMD EPYC), summing to 74 s.", "Together these used 70 vCPU-minutes."]}}